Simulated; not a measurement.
{"formula": "GdCrB4", "space_group": "Pbam", "property": "altermagnetism and spin splitting", "method": {"name": "r²SCAN", "program": "dft", "known_error": "Its classing of a given order agreed with a second analysis for all 137 antiferromagnets in our tests, so it is as sure as the calculated order and structure."}, "notes": ["These values belong to the calculated collinear order, which may well not be the real one, and another order would have others.", "The remaining notes are on the crystal's structure and ground state.", "r²SCAN can give a metal moments that are too large, or that the real one lacks, and can choose the wrong order."], "caution": "The crystal's structure or ground state is in some doubt; see the notes after the results.", "structure": {"cell": {"a": 5.974, "b": 11.537, "c": 3.484}, "sites": [["Gd", "4g", 0.1237, 0.1514, 0], ["Cr", "4g", 0.126, 0.4174, 0], ["B", "4h", 0.025, 0.6905, 0.5], ["B", "4h", 0.1125, 0.5463, 0.5], ["B", "4h", 0.1388, 0.9677, 0.5], ["B", "4h", 0.219, 0.8158, 0.5]], "relaxed_in": "r²SCAN", "starting_structure": "a calculated one from the Materials Project"}, "values": {"is_altermagnet": false, "largest_spin_moment_within_a_sphere_μB": 6.95, "best_other_order_less_best_altermagnet_meV_per_magnetic_atom": -129}, "ground_state": {"method": "r²SCAN", "program": "dft", "energy_above_hull_meV_per_atom": 0, "magnetic_order": "antiferromagnetic", "kind_of_order_is_decided_in_this_method": false}, "notes_on_the_results": {"notes": ["In the calculated order, Cr spins are opposed in all of the Cr–Cr pairs at 2.43 Å and in none at 3.48 Å. In the calculated order, Gd spins are parallel out to 3.48 Å, and opposed in all of the Gd–Gd pairs at 3.75 Å and in all at 3.79 Å. The real crystal's pattern can be another.", "It isn't an altermagnet, since an inversion takes one spin's atoms to the other's, which makes the two spins' bands the same at every k-point. Of the orders that were searched, the best altermagnet lies 129 meV per Gd or Cr atom higher. That compares the best order of each sort on the structure and k-points of the search's rougher runs, and so leaves out what each gains by relaxing.", "The remaining notes are on the crystal's structure and ground state.", "The magnetic order is undecided, since the lowest states are too close to rank with confidence."]}}